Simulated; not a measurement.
{"film": "amorphous InGaZnO₄ of low density (4.75 g/cm³)", "defect": "an oxygen vacancy", "method": "Plane-wave PAW DFT in VASP 6.6.1, with the potentials In_d, Ga_d_GW, Zn, O and H, at 450 eV, in a periodic amorphous cell of about 72 metal atoms, made self-consistent at the one k-point (¼, ¼, ¼). Each run begins with a rough one in PBEsol, which in a charged cell gives a BRMIX warning, as it starts from neutral atoms. Every run is a single point at a structure that r²SCAN relaxed in our DFT code, in a cell that a learned potential had quenched. A defect's structure is a minimum from a search about one site. It needn't be the lowest there, nor its charge the stable one. The cell has one defect for about 100 O, and a uniform background cancels any charge. Its O are matched to the perfect film's by the least movement, which also names any vacant site, and a distance from the defect is from the nearest of that site and its H. r²SCAN and LAK are meta-GGAs, and HSE06 is a screened hybrid. A shift is a core electron's binding energy, as XPS sees it, less its element's mean in the perfect cell. An initial-state shift has no hole, and is that of the depth of r²SCAN's 1s level, for the metals too. A shift with the hole comes from the cost in total energy of taking an electron from one atom's O 1s, In 3d, Ga 2p or Zn 2p shell and out of the cell, while the valence electrons relax, without spin, and the atoms and the other core electrons are held. That cost less the 1s level's depth is set against its mean over eight O, or two atoms of that metal, drawn at random from the perfect cell, and the difference is added to the initial-state shift. A defect's cell is aligned with the perfect one on the levels of the half of the atoms that lie furthest from the defect. The atoms described are any hydroxyl's O, the nearest metal to any H on metal and, where electrons are trapped, the nearby metal or pair of metals whose spheres gain most s electrons in r²SCAN. Beside an H, those must also match the metals that hold the electrons in our DFT code. If that leaves no O or no metal, the most changed one is added, which is that within 4 Å whose 1s level the defect moves most, up or down. In, Ga and Zn count as bonded to O within 2.65, 2.35 and 2.5 Å, and to H within 2.45, 2.2 and 2.25, and H to O within 1.3.", "film's_making": "The film is modelled by 8 cubic, periodic and stoichiometric cells of 168 atoms, with no surface and no hydrogen of their own. A learned potential cooled each from a melt, at 10 K/ps from 1,900 to 700 K, in a swollen box that it then released, which left it less dense, with wider voids. r²SCAN relaxed the cells to zero pressure, though a cube keeps a shear stress of about 1 GPa, and aged them: it put a vacancy (neutral, and +2) or a proton at each O, or a hydride beside each metal atom, relaxed, undid that and relaxed again, and kept any form that was over 0.04 eV lower with no O–O or metal–metal bond. A wider search can still find lower ones. A sputtered or ALD film isn't made so, and its structure may differ.", "known_errors": "An initial-state shift can have the wrong sign beside a defect: in our first 450 or so defects, r²SCAN's hole added 0.4 to 1.0 eV at a hydroxyl, and took 0.3 to 1.0 eV from a metal with trapped electrons, 0.2 ± 0.1 from a hydride's metal and 0.1 ± 0.2 from an O beside a vacancy. Beside a charged defect that was alone, with no free carriers, the shifts would be roughly 0.2 eV higher for each positive charge and lower for each negative one, which can be 100% of them, and that isn't added. The few drawn atoms leave the zero of the shifts with a hole unsure by about 0.04 eV, or 8% of a shift of 0.5 eV. In five defects' cells, a cutoff of 600 eV or four k-points moved r²SCAN's shifts by at most 0.01 eV, or 2% of their mean size. Between gases, such shifts were within about 5% of those of PySCF with all electrons, though each metal had only two or three gases. No larger cell was tried, and no second code has repeated a film.", "lab_check": "Against hydroxyls' measured O 1s shifts in eight crystalline hydroxides and oxyhydroxides, r²SCAN's were 14% (0.16 eV) off on average, mostly too small, which passes our bar of 25%. LAK's and HSE06's were 12% off. In amorphous InGaZnO₄, ZnGa₂O₄ and ZnAl₂O₄, seven separations of O 1s from a metal's line, less the same in that metal's own oxide, were 92% (0.23 eV) off in r²SCAN, which misses that bar, though the sources themselves scatter by 0.1 to 0.3 eV. The shifts of metal–metal bonds in GaSe and InSe had the right sign and were 33% too small, but are too few for a test. No shift at a vacancy or a hydride was checked.", "series": "XPS shifts: oxygen vacancies in amorphous InGaZnO₄ of low density (4.75 g/cm³)", "cell": {"name": "cell 5, site 103", "atoms_with_no_defect": "In24 Ga24 Zn24 O96", "side_Å": 13.77, "film's_density_g/cm³": 4.75}, "charge": "+2", "metals_about_the_vacant_site_in_the_perfect_film": "In3Ga", "atoms_within_4_Å_of_the_defect_or_described_below,_by_their_numbers_in_this_cell,_xyz_in_Å": "the vacant site: 0.00 0.00 0.00; O 80: 0.54 0.87 -2.04; In 21: -0.13 2.31 -0.62; In 0: -0.03 -1.17 -2.27; Ga 32: 2.53 -0.97 0.36; O 87: 1.87 -1.69 -1.45; O 151: 2.16 0.07 2.07; In 8: -2.59 0.65 1.42; O 140: -2.19 2.06 -0.38; O 163: -0.94 1.74 2.35; O 165: 1.64 -2.56 1.01; O 142: 3.12 0.68 -0.37; O 90: -3.21 -0.59 -0.10; O 88: -1.23 -2.70 -1.49; O 159: 1.21 3.08 0.64; O 144: -1.73 -2.57 1.52; O 155: -2.04 -0.58 -2.82; Zn 52: 2.21 2.04 1.90; Zn 67: 2.69 0.99 -2.19; In 1: -3.28 0.81 -1.76; Zn 65: -0.10 -3.53 1.56; Ga 35: -3.13 -2.46 0.30", "about_this_form": ["This form is a minimum in r²SCAN, but not in HSE06. Relaxing it in HSE06 in our DFT code led to another structure, with a move of 1.0 Å and a formation energy about 0.1 eV lower. All values here, HSE06's included, are at r²SCAN's structure.", "The film doesn't go back once this defect is undone, so its changes include a lasting rearrangement."], "atoms": [{"line": "O 1s of atom 80", "is": "the most changed O within 4 Å", "neighbours_(and_how_many_O_each_metal_has)": "In at 2.13 Å (4 O), In at 2.13 Å (5 O), Zn at 2.17 Å (4 O), In at 2.27 Å (5 O)", "from_the_defect_Å": 2.28, "in_the_perfect_film": "Zn at 2.04 Å (4 O), In at 2.11 Å (5 O), In at 2.15 Å (6 O), In at 2.20 Å (5 O)", "moved_from_there_Å": 0.38, "initial-state_shift_in_r²SCAN_eV": 0.69, "of_which_the_change_from_the_perfect_film_eV": 0.69, "shift_with_the_hole_eV": {"r²SCAN": 0.27, "LAK": 0.27, "HSE06": 0.31}}, {"line": "In 3d of atom 21", "is": "the most changed metal within 4 Å", "neighbours": "O at 2.00, 2.06, 2.09 and 2.13 Å; nearest metal In at 3.26 Å", "from_the_defect_Å": 2.4, "in_the_perfect_film": "O at 2.04, 2.11, 2.16, 2.20 and 2.22 Å; nearest metal In at 3.26 Å", "moved_from_there_Å": 0.25, "initial-state_shift_in_r²SCAN_eV": 0.61, "of_which_the_change_from_the_perfect_film_eV": 0.54, "shift_with_the_hole_eV": {"r²SCAN": 0.57, "LAK": 0.56, "HSE06": 0.64}}], "other_atoms_within_4_Å": {"columns": "the atom (and its neighbours), its distance from the defect in Å, its initial-state shift in r²SCAN, and the change in that from the perfect film, in eV", "rows": ["In 0 (5 O, was 6 O) 2.56 -0.05 0.38", "Ga 32 (5 O) 2.73 0.37 0.06", "O 87 (In2GaZn) 2.91 0.37 0.40", "O 151 (Ga2Zn) 2.99 0.21 0.05", "In 8 (5 O, was 6 O) 3.03 0.30 0.19", "O 140 (In3Ga) 3.03 0.93 0.52", "O 163 (In2Ga) 3.07 0.17 0.01", "O 165 (InGaZn2) 3.20 0.10 -0.11", "O 142 (InGaZn) 3.21 0.05 0.16", "O 90 (In2Ga) 3.26 0.25 0.60", "O 88 (InGa2) 3.32 -0.10 0.08", "O 159 (InZn2) 3.37 0.28 0.46", "O 144 (InGaZn, was In2GaZn) 3.45 -0.40 -0.29", "O 155 (In2GaZn) 3.53 0.34 0.17", "Zn 52 (4 O) 3.56 0.01 0.21", "Zn 67 (4 O) 3.61 0.39 0.25", "In 1 (5 O) 3.81 0.38 0.37", "Zn 65 (4 O) 3.86 0.09 0.06", "Ga 35 (4 O) 3.99 0.05 -0.03"]}, "initial-state_shifts_in_r²SCAN_of_the_cell's_95_O": {"mean_change_from_the_perfect_film_of_the_12_within_4_Å_eV": 0.23, "greatest_eV": {"here": 0.93, "at_the_same_sites_in_the_perfect_film": 0.91}, "number_over_+0.8_eV": {"here": 2, "at_the_same_sites_in_the_perfect_film": 2}}, "rough_addition_to_the_shifts_beside_the_defect_if_it_were_alone,_with_no_background_or_free_carriers,_as_a_point_charge_in_the_film's_calculated_static_permittivity_eV": 0.61, "mean_seconds_for_one_hole_on_16_vCPUs,_with_the_last_two_starting_from_r²SCAN's_orbitals": {"the start in PBEsol": 292, "r²SCAN": 481, "LAK": 620, "HSE06": 2760}, "run_times": ["r²SCAN ground state, with core levels and field gradients, in VASP, 2 runs (167 to 168 atoms): 510 to 758 s each on 16 vCPUs (Intel Xeon).", "single points with a core hole in r²SCAN, then LAK, then HSE06, in VASP, 2 runs (167 atoms): 4,077 to 4,232 s each on 16 vCPUs (AMD EPYC).", "LAK ground state, with core levels and field gradients, in VASP (167 atoms): 976 s on 16 vCPUs (AMD EPYC).", "HSE06 ground state, with core levels and field gradients, in VASP (167 atoms): 3,014 s on 16 vCPUs (Intel Xeon)."]}